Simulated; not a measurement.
{"formula": "AgAlTeSe", "space_group": "Cc", "property": "effective masses", "method": {"name": "r²SCAN+rVV10 without spin–orbit coupling or phonons, as the bare bands' conductivity masses, averaged over each edge's carriers at 300 K", "program": "The DFT code and BoltzTraP2 26.3.1", "known_error": "In our tests against HSE06 with spin–orbit coupling, r²SCAN's mean masses were 8% off for the electrons of 12 semiconductors and 13% off for the holes of nine, which were mostly too light."}, "notes": ["A carrier's mass is the harmonic mean over directions.", "The distance to the next band is the least at one k-point, among the states within 0.1 eV of the edge.", "Spin–orbit coupling on its heavy atoms can change the masses markedly.", "The remaining notes are on the crystal's structure and ground state.", "r²SCAN+rVV10 puts Cu's and Ag's filled d levels too high, so such a compound's gap is typically 0.6 to 1.1 eV too narrow, and can close."], "structure": {"cell": {"a": 8.705, "b": 8.71, "c": 7.09, "beta": 126.13}, "sites": [["Ag", "4a", 0, 0.1357, 0], ["Al", "4a", 0.023, 0.3859, 0.4986], ["Te", "4a", 0.1528, 0.1362, 0.7495], ["Se", "4a", 0.1247, 0.3927, 0.2487]], "relaxed_in": "r²SCAN+rVV10", "starting_structure": "a calculated one from the Open Quantum Materials Database"}, "values": {"electron_mass_mₑ": 0.16, "electron_masses_by_direction_mₑ": {"at 3° from the normal to the ab plane": 0.15, "along b": 0.16, "at 3° from a": 0.16}, "electron_density_of_states_mass_mₑ": 0.15, "effective_density_of_conduction_states_at_300_K_per_cm3": 1.5e+18, "conduction_bottom_at": "Γ", "distance_to_the_next_conduction_band_eV": 0.65, "hole_mass_mₑ": 0.59, "hole_masses_by_direction_mₑ": {"at 22° from the normal to the bc plane": 0.3, "along b": 0.94, "at 22° from c": 1.3}, "hole_density_of_states_mass_mₑ": 0.67, "effective_density_of_valence_states_at_300_K_per_cm3": 1.4e+19, "valence_top_at": "Γ", "distance_to_the_next_valence_band_eV": 0.21}, "ground_state": {"method": "r²SCAN+rVV10", "program": "dft", "energy_above_hull_meV_per_atom": 25, "magnetic_order": "none"}, "run_times": {"this_property": ["r²SCAN+rVV10 single point with band energies (8 atoms, 48 k-points, bands at 72 k-points): 22 s on 4 vCPUs (AMD EPYC).", "r²SCAN+rVV10 single point with band energies, 4 runs (8 atoms, 48 k-points): from 11 s to 22 s (both of those: bands at 320 k-points) on 16 vCPUs (AMD EPYC), summing to 69 s.", "BoltzTraP2, band interpolation and Boltzmann transport (8 atoms, 4 bands, 603 irreducible k-points): 6 s on 4 vCPUs (AMD EPYC).", "Together these used 20 vCPU-minutes."]}}